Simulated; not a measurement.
{"formula": "Zr2CS", "space_group": "P6_3/mmc", "property": "Raman spectrum", "method": {"name": "harmonic modes at Γ, from force constants by perturbation theory in r²SCAN", "program": "The DFT code, with our own scripts for the modes and their symmetries", "known_error": "In our tests on 8 metals, half of 23 measured Raman lines were met within 2.1%, but three were 13 to 15% off."}, "notes": ["The lines' areas aren't calculated.", "The k-points can move a metal's low modes far: in our tests a denser mesh raised one by half in one metal, and made a large imaginary one real in another."], "caution": "Some of these results are doubtful; see the notes after them.", "values": {"lines_allowed_by_symmetry": 4, "strongest_line_cm-1": null, "strongest_line_percent_of_area": null, "strongest_line_efficiency_1e-9_per_cm_per_sr": null, "total_efficiency_1e-9_per_cm_per_sr": null, "lines": [{"frequency_cm-1": 151, "symmetry": "E2g", "kinetic_energy_and_motion": "Zr 76%, S 24%"}, {"frequency_cm-1": 185, "symmetry": "E1g", "kinetic_energy_and_motion": "Zr 100%"}, {"frequency_cm-1": 259, "symmetry": "E2g", "kinetic_energy_and_motion": "S 76%, Zr 24%"}, {"frequency_cm-1": 278, "symmetry": "A1g", "kinetic_energy_and_motion": "Zr 100%"}], "optical_modes_by_where_symmetry_allows_them": {"Raman": "A1g + E1g + 2E2g", "infrared": "2A2u + 2E1u", "neither Raman nor infrared": "2B1g + 2B2u + 2E2u"}}, "structure": {"cell": {"a": 3.427, "c": 12.2}, "sites": [["Zr", "4f", "1/3", "2/3", 0.6003], ["C", "2a", 0, 0, 0], ["S", "2c", "1/3", "2/3", 0.25]], "relaxed_in": "r²SCAN", "starting_structure": "a measured one from the Crystallography Open Database"}, "ground_state": {"method": "r²SCAN", "program": "dft", "energy_above_hull_meV_per_atom": 0, "magnetic_order": "none"}, "notes_on_the_results": {"notes": ["In r²SCAN the crystal has no gap, so any laser would be in resonance.", "A separate calculation of its harmonic spectrum, by frozen waves, found no imaginary mode at its own wavevectors."]}, "run_times": {"this_property": ["r²SCAN DFPT Γ-point phonons with their ground state (8 atoms, 900 k-points): 2.6 min on 16 vCPUs (AMD EPYC)."]}}